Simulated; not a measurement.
{"series": "Mo(CH3NCH2)(N(CH3)2)* → Mo(N(CH3)2)* + CH3NCH2* on Mo₃Si(110)", "what_changes": "the layer that covers the face", "about": "These values are gathered from the members' own records, and the series may have further members that aren't given here. A pair of members is compared in the methods that have both. The methods disagree on it if two put it in opposite orders, each by more than any stated margin, and it's otherwise too close to tell if one is within that margin. Signs are counted likewise. A percentage is null where the mean size is within the margin. Agreement between methods doesn't show that they're right.", "quantities": [{"quantity": "the top above the reactants, in eV", "methods_and_checks": ["Plane-wave PAW DFT. rev-vdW-DF2 made the structures and vibrations, from starts that learned potentials proposed, and r²SCAN+rVV10, optB88-vdW and RPBE are single points on those structures. optB88-vdW is close kin to rev-vdW-DF2, so their agreement shows little. RPBE has no dispersion, so it binds large fragments too weakly, to the slab and to each other. A star marks what is adsorbed. Energies are electronic, with no zero-point energy unless they say so. PET-MAD ran with D3 dispersion. A covered cell keeps its whole layer, and no barrier to getting through that is counted. Against 15 barriers of small molecules on Ru, Rh, Ir and NiAl, derived from measurements (three are those of functionals that match molecular beams, one of them RPBE), the mean absolute error was 0.41 eV (46% of the mean size) in rev-vdW-DF2, 0.50 (55%) in r²SCAN+rVV10, 0.35 (39%) in optB88-vdW and 0.16 (18%) in RPBE. On average rev-vdW-DF2 put the 7 from the gas 0.56 eV (77%) too low, the 5 splittings on the surface 0.29 eV (31%) too low and the 3 recombinations 0.28 eV (22%) too high. In rev-vdW-DF2, 29 differences between them of over 0.2 eV (0.87 on average) were 58% off, and 86% had the right sign. So rev-vdW-DF2 missed our pass mark (0.2 eV and 25%, with differences under 50% off and 85% right in sign). RPBE met it. Trends between faces are barely tested. No measured case had a halogen, a precursor or a large ligand, or was on Mo or a silicide. That check is of clean faces. Among spectators only two values were checked, water's binding among O on Ru and CO's barrier to burning among O on Rh (with 0.44 of a layer, against the measured 0.5), and the mean absolute error was 0.18 eV (20% of the mean size) in rev-vdW-DF2, 0.33 (37%) in r²SCAN+rVV10, 0.18 (21%) in optB88-vdW and 0.27 (30%) in RPBE. These are too few for a pass."], "members": [{"member": "none", "rev-vdW-DF2": 1.2, "r²SCAN+rVV10": 1.23, "optB88-vdW": 1.17, "RPBE": 0.97}, {"member": "Si*, 20 in the cell, or 14.8 a nm²", "note": "Its own record lists doubts. ", "rev-vdW-DF2": 0.54, "r²SCAN+rVV10": 0.62, "optB88-vdW": 0.63, "RPBE": 0.41}], "agreement": {"margin": 0.05, "all methods but RPBE": {"on_each_member's_sign": {"agree": 2, "disagree": 0}, "on_each_pair's_order": {"agree": 1, "disagree": 0}}, "all methods": {"on_each_member's_sign": {"agree": 2, "disagree": 0}, "on_each_pair's_order": {"agree": 1, "disagree": 0}}, "r²SCAN+rVV10 against rev-vdW-DF2": {"on_each_member's_sign": {"agree": 2, "disagree": 0}, "on_each_pair's_order": {"agree": 1, "disagree": 0}, "mean_difference": 0.055, "mean_absolute_difference_as_percent_of_the_mean_size": 6.3, "mean_absolute_difference_in_changes_between_members_as_percent_of_their_mean_size": 7.6}, "optB88-vdW against rev-vdW-DF2": {"on_each_member's_sign": {"agree": 2, "disagree": 0}, "on_each_pair's_order": {"agree": 1, "disagree": 0}, "mean_difference": 0.03, "mean_absolute_difference_as_percent_of_the_mean_size": 6.9, "mean_absolute_difference_in_changes_between_members_as_percent_of_their_mean_size": 18.2}, "RPBE against rev-vdW-DF2": {"on_each_member's_sign": {"agree": 2, "disagree": 0}, "on_each_pair's_order": {"agree": 1, "disagree": 0}, "mean_difference": -0.18, "mean_absolute_difference_as_percent_of_the_mean_size": 20.7, "mean_absolute_difference_in_changes_between_members_as_percent_of_their_mean_size": 15.2}}}]}